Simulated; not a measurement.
{"formula": "Nb4Ru5Zn", "space_group": "P4/mmm", "property": "orbital make-up of the electronic states", "method": {"name": "r²SCAN, with Löwdin's projections of the states", "program": "our DFT code", "known_error": "In our tests on 61 crystals, our DFT code and VASP agreed within 0.05 eV on a centre and 1 point on a share nine times in ten, but another choice of orbitals often changes a share by 10 to 60% of itself, and typically moves a centre by 0.1 eV, or by 0.3 for an early metal's d and 0.7 for a metal's p."}, "notes": ["Our DFT code projects the states on free atoms' orbitals, made orthogonal by Löwdin's method, and our own script averages over energy, so counts and shares are approximate.", "A shell's centre is the mean energy of the middle 80% of its filled states, over all its element's atoms, and its marks are the means around their 10% and 90% points. Its count includes its share of the bonds, so a formally empty shell has one too.", "In our tests against measurement (in arXiv:1505.05245 and arXiv:2007.11150), r²SCAN put the d states of Zn and Cd 1.6 to 3.2 eV too high.", "Energies are from the Fermi level, and states are counted down to −12 eV, or −17 for Nb 4d and Zn 3d. A shell may have gaps between its marks, so its centre is a mean and needn't be a level. Weight in a distant band can pull a mark far out, and the centre too.", "Densities of states are of both spins, and are converged to about 5%, except beside narrow peaks and in dips. Those at the Fermi level are averaged over about 0.1 eV, so beside a steep edge they take in its tail.", "The rest of the states lies in shells that aren't named, such as most elements' outer s, or in no orbital, as between the atoms. Most metals' empty p shells aren't projected on, so their neighbours' counts and shares take in part of that weight.", "The remaining notes are on the crystal's structure and ground state.", "r²SCAN can give a metal moments that are too large, or that the real one lacks, and can choose the wrong order."], "caution": "The crystal's structure or ground state is in some doubt; see the notes after the results.", "values": {"filled_shells": {"Nb 4d": {"electrons_per_atom": 4.0, "centre_eV": -3.55, "lower_mark_eV": -5.4, "upper_mark_eV": -1.0}, "Ru 4d": {"electrons_per_atom": 7.3, "centre_eV": -3.29, "lower_mark_eV": -5.2, "upper_mark_eV": -1.4}, "Zn 3d": {"electrons_per_atom": 10.0, "centre_eV": -7.43, "lower_mark_eV": -7.6, "upper_mark_eV": -6.7}}, "states_at_the_fermi_level_per_eV_per_atom": 0.82, "mean_states_per_eV_per_atom_in_ranges_from_the_fermi_level": {"−1.5 to 0 eV": 0.45, "−0.3 to 0 eV": 0.55, "0 to 0.3 eV": 1.2, "0 to 1.5 eV": 1.3}, "shares_at_the_fermi_level_percent": {"Nb 4d": 50, "Ru 4d": 43, "the rest": 6}, "states_at_the_fermi_level_per_eV_per_atom_of_its_element": {"Nb 4d": 1.03, "Ru 4d": 0.7, "Zn 3d": 0.008}}, "structure": {"cell": {"a": 3.159, "c": 15.371}, "sites": [["Nb", "2g", 0, 0, 0.1027], ["Nb", "2g", 0, 0, 0.3118], ["Ru", "1c", 0.5, 0.5, 0], ["Ru", "2h", 0.5, 0.5, 0.2047], ["Ru", "2h", 0.5, 0.5, 0.4027], ["Zn", "1b", 0, 0, 0.5]], "relaxed_in": "r²SCAN", "starting_structure": "a calculated one from the Alexandria database"}, "ground_state": {"method": "r²SCAN", "program": "our DFT code", "energy_above_hull_meV_per_atom": 55, "magnetic_order": "ferromagnetic", "kind_of_order_is_decided_in_this_method": false}, "notes_on_the_results": {"notes": ["Within 1.5 eV of the Fermi level the density of states, per eV and atom and averaged over about 0.1 eV, is highest (1.47) at +0.40 eV. Within 1.5 eV of the Fermi level it is lowest (0.25) at −0.60 eV.", "The remaining notes are on the crystal's structure and ground state.", "The magnetic order is undecided, since the lowest states are too close to rank with confidence.", "The ground state leaves out spin–orbit coupling, which is strong on Ru, and can change or remove the moments, and with them the order and any gap."]}, "run_times": {"this_property": ["Our DFT code, r²SCAN single point with density of states, 2 runs (10 atoms, 2,205-point k-mesh for the density of states, spin-polarised): 40 s (363 k-points) and 66 s (1,156 k-points) on 16 vCPUs (AMD EPYC)."]}}